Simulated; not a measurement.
{"formula": "Ni2CoS4", "space_group": "Fd-3m", "property": "optical response and colour of a metal", "method": {"name": "r²SCAN", "program": "dft", "known_error": "In our tests on 21 metals, its reflectance near 633 nm missed the measured one by 4 percentage points in the median, but by 19 to 28 in copper, TiN and AuAl₂, and in an earlier test by 38 in VN."}, "notes": ["The spectrum is that of independent particles, without local fields or spin–orbit coupling. The free electrons' damping isn't calculated, but taken as 0.1 eV. The transitions between bands are smeared by 0.1 eV, and their lifetimes, which would smooth peaks and dips, are left out.", "A reflectance is a flat surface's at normal incidence, and the colour is that of its mirror reflection in daylight. They and ε are means over polarisations. The film is free-standing and has that mean ε, and the sunlight is AM1.5G. The sphere is far smaller than the wavelength, and a value for a range is a mean over photon energy.", "These are the figures of the magnetic order that is given, and can change much with that order. The plasma energy and colour can be far off if the moments are false.", "The lowest plasmon is taken as the first energy at which ε₁ rises through zero with an ε₂ under 2, or under 5 if that zero is sharp. The strongest peak of energy loss can lie far higher. Over 8 eV ε₁ often grazes zero, so the plasmon can be many eV wide, and another zero could have counted. Its energy hasn't been tested against measurement.", "The remaining notes are on the crystal's structure and ground state.", "A real form can lie above another if it is made at high pressure or temperature. DFT can also misrank two forms, as r²SCAN puts rutile above anatase, and hcp Co above bcc.", "Without a U, r²SCAN can turn an insulating sulfide or selenide with moments into a metal, as r²SCAN did GaV₄S₈ in our tests, though most such metals had no gap in HSE06 either.", "r²SCAN can give a metal moments that are too large, or that the real one lacks, and can choose the wrong order."], "caution": "The crystal's structure or ground state is in some doubt; see the notes after the results.", "structure": {"origin_choice": 2, "cell": {"a": 9.505}, "sites": [["Ni", "16c", 0, 0, 0], ["Co", "8b", 0.375, 0.375, 0.375], ["S", "32e", 0.242, 0.242, 0.242]], "relaxed_in": "r²SCAN", "starting_structure": "a calculated one from the Materials Project"}, "values": {"unscreened_plasma_energy_of_free_electrons_eV": 2.73, "lowest_plasmon_eV": 21.89, "interband_onset_eV": null, "reflectance_percent": {"450 nm": 46, "550 nm": 48, "633 nm": 47, "650 nm": 47}, "permittivity_at_633_nm": {"ε1": 4.0, "ε2": 16}, "interband_ε2": {"0.5 eV": 34, "0.75 eV": 23, "1 eV": 27, "1.25 eV": 17, "1.5 eV": 14, "2 eV": 16, "3 eV": 10, "5 eV": 3.0}, "colour_CIELAB": {"L*": 75, "a*": -2, "b*": 1, "C*": 2}, "sunlight_absorbed_by_an_opaque_piece_percent": 51, "daylight_through_a_10_nm_film_percent": 28, "absorption_of_a_small_sphere_in_water_um2_per_um3": {"400 to 700 nm": 18, "700 to 1350 nm": 7.0}, "mean_interband_ε2_from_800_to_2500_nm": 22}, "ground_state": {"method": "r²SCAN", "program": "dft", "energy_above_hull_meV_per_atom": 38, "magnetic_order": "ferrimagnetic"}, "notes_on_the_results": {"notes": ["The mean ε₁ first rises through zero at 0.72 eV, but with an ε₂ of 25 that is too damped to count as a plasmon. The lowest zero that is sharp, or has little loss, is the plasmon at 21.89 eV.", "Up to 8 eV, the mean ε₂ of the transitions between bands has a local peak of 3.9 at 5.4 eV. It is already over 1 at 0.3 eV, the lowest energy that is looked at, so no onset is given. A clear window, in which it stays under 1 just above the plasmon, is looked for only where the plasmon lies under 5 eV.", "Between 0.5 and 5 eV, a small sphere of it in water absorbs with its most prominent peak at 4.64 eV, where its cross-section for each volume is 102 μm² per μm³ and ε is −1.5 + 3.8i. The sphere's plasmon needs ε₁ near −3.5 and a small ε₂.", "The remaining notes are on the crystal's structure and ground state.", "The crystal lies 38 meV per atom above another structure of this formula, one from the Materials Project in space group Imma."]}, "run_times": {"this_property": ["r²SCAN single point with independent-particle optics (14 atoms, 432 k-points, 96 empty bands, spin-polarised): 18 min on 4 vCPUs (AMD EPYC)."]}}